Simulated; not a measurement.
{"formula": "NaNO2", "space_group": "Imm2", "property": "the electronic and static permittivities, Born charges and optical vibrations at Γ", "method": {"name": "the dielectric response, starting from the crystal as relaxed in HSEsol", "program": "our DFT code", "run_in": "HSEsol", "as_run": ["Our DFT code calculated the response to a field and the vibrations at Γ by perturbation theory in HSEsol, for the relaxed crystal."], "by_quantity": ["birefringence: HSEsol, of the electrons alone, at long wavelengths; in size", "refractive index: HSEsol, of the electrons alone, at long wavelengths"], "in_general": "Perturbation theory gives the electronic permittivity and, except in most magnets, the Born charges. Where it can't take the ground state's functional, another stands in. Harmonic vibrations give the ions' part. Against measurements, r²SCAN's electronic permittivity was typically 5% off (HSE06's 2%), at worst 31% high or 66% low, and the top frequency 3%. Across 120 crystals, r²SCAN's static permittivity was typically 4% off below 20, and 21% above. Our DFT code gives the electrons' response and force constants. A repeat uses VASP. Our own scripts take slopes where runs give only forces or Berry phases, impose symmetry and sum rules, find the modes, and apply Gonze and Lee's formulas."}, "notes": ["Our DFT code calculated the response to a field and the vibrations at Γ by perturbation theory in HSEsol, for the relaxed crystal."], "values": {"electronic_permittivity": 2.12, "static_permittivity": 4.8, "refractive_index": 1.458, "birefringence": 0.268, "lowest_optical_vibration_at_Γ_in_cm⁻¹": 128, "highest_vibration_at_Γ_without_the_longitudinal_shift_in_cm⁻¹": 1445, "highest_vibration_at_Γ_with_the_longitudinal_shift_in_cm⁻¹": 1501}, "structure": {"cell": {"a": 3.517, "b": 5.355, "c": 5.502}, "sites": [["Na", "2a", 0, 0, 0], ["N", "2a", 0, 0, 0.4643], ["O", "4d", 0, 0.1947, 0.5858]], "relaxed_in": "HSEsol", "starting_structure": "a measured one from the Crystallography Open Database"}, "notes_on_the_results": {"notes": ["Electronic permittivity ε∞, with the ions held: 1.79 along a, 2.58 along b and 2.00 along c, with a mean of 2.12. Well below the gap and above the vibrations, the mean gives a refractive index of 1.458, and the birefringence is 0.268.", "Born charges in e, as means over directions: Na +1.11, N +0.95 (principal values −0.11, +0.23 and +2.73), O −1.03 (principal values −2.12, −0.51 and −0.47). For a shift and a field along c they are +1.07, +0.23 and −0.65.", "Static permittivity, with the ions free and the cell held: 4.36 along a, 6.26 along b and 3.71 along c, with a mean of 4.78. Of the 2.66 that the ions add to the mean, 0.79 comes from the vibration at 155 cm⁻¹ (kinetic energy 64% Na, 23% N and 13% O), 0.64 from that at 197 cm⁻¹ (56% O and 44% Na) and 0.56 from that at 208 cm⁻¹ (67% Na and 24% O). The polar vibrations' mean frequency, weighted by what each adds and taken over inverse squares, is 185 cm⁻¹.", "Optical vibrations at Γ, without the longitudinal shift, in cm⁻¹: 128, 155*, 168*, 197*, 208*, 260*, 869*, 1360*, 1445*. Those marked * are infrared-active. The lowest one's kinetic energy is 100% O, and the highest one's 51% N and 49% O. With the field that a long polar wave brings, the highest frequency in any direction is 1501 cm⁻¹, and that vibration's kinetic energy is 61% N and 39% O."]}, "run_times": {"this_calculation": ["Our DFT code, HSEsol DFPT Γ-point phonons with their ground state (4 atoms, 256 k-points): 4.3 min on 16 vCPUs (Intel Xeon).", "Our DFT code, HSEsol single point (4 atoms, 45 k-points): 15 s on 16 vCPUs (AMD EPYC).", "Our DFT code, HSEsol DFPT permittivity and Born charges with their ground state (4 atoms, 45 k-points, 160-point k-mesh for the field's response in a reduced basis, 4×4×4 k-mesh for the exact exchange in that response): 5.2 min on 32 vCPUs (AMD EPYC).", "Together these used 4.0 vCPU-hours."]}}